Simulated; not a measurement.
{"formula": "RbCuMgF6", "space_group": "Imma", "property": "altermagnetism and spin splitting", "method": {"name": "r²SCAN", "program": "dft", "known_error": "Its classing of a given order agreed with a second analysis for all 137 antiferromagnets in our tests, and r²SCAN overstated the largest splitting by 40% in the one metal that we set against photoemission (Yang et al., arXiv:2405.12575)."}, "notes": ["The remaining notes are on the crystal's structure and ground state.", "r²SCAN can choose the wrong magnetic order, or give one to a crystal that really has none."], "caution": "The crystal's structure or ground state is in some doubt; see the notes after the results.", "values": {"is_altermagnet": true, "largest_spin_moment_within_a_sphere_μB": 1.2, "wave_type": "d", "mean_splitting_in_the_top_1_eV_of_filled_states_eV": 0.015, "mean_splitting_in_the_bottom_1_eV_of_empty_states_eV": 0.003, "largest_splitting_in_those_filled_states_eV": 0.11, "is_clearly_below_other_sorts_of_order": true, "best_other_order_less_best_altermagnet_meV_per_magnetic_atom": 1.5}, "structure": {"cell": {"a": 7.114, "b": 7.166, "c": 10.128}, "sites": [["Rb", "4e", 0, 0.25, 0.6131], ["Cu", "4a", 0, 0, 0], ["Mg", "4c", 0.25, 0.25, 0.25], ["F", "4e", 0, 0.25, 0.3247], ["F", "4e", 0, 0.25, 0.94], ["F", "16j", 0.1897, 0.0454, 0.1237]], "relaxed_in": "r²SCAN", "starting_structure": "a calculated one from the Alexandria database"}, "ground_state": {"method": "r²SCAN", "program": "dft", "energy_above_hull_meV_per_atom": 0, "magnetic_order": "antiferromagnetic"}, "notes_on_the_results": {"notes": ["In the calculated order, spins are opposed in all of the Cu–Cu pairs at 3.58 Å. The real crystal's pattern can be another.", "It is an altermagnet, of d-wave type. No translation or inversion takes one spin's atoms to the other's, but a twofold rotation does. So the two spins' bands are split, with a sign that changes across two surfaces through Γ. Of the orders that were searched, the best that isn't an altermagnet lies 1.5 meV per Cu higher. That compares the best order of each sort on the structure and k-points of the search's rougher runs, and so leaves out what each gains by relaxing. An order that alternates from cell to cell is no altermagnet. For each of the 4 distinct ways to double the cell, the one that is most like this order was also run, with no atom moved from this order's own relaxed structure. The lowest of those, which alternates across the (101) planes, lies 1.7 meV per Cu higher. The energy that is given for the best other order counts the lowest of the doubled cells too.", "The splittings leave out spin–orbit coupling, and are between each band and the same band of the other spin at its k-point. A mean splitting is over a mesh of 251 k-points that is skewed to keep off the planes where symmetry allows no splitting. The largest splitting found in the top 1 eV of the filled states is 0.11 eV, between −0.84 and −0.73 eV from the valence top, at a point near k = (0, 0.5, 0.44). Bands are paired in order of energy, which understates a splitting where they cross. Here k is in the reciprocal axes of the conventional cell.", "The remaining notes are on the crystal's structure and ground state.", "Without a U, the gap in r²SCAN of a compound with moments on an open d shell can be several times too narrow."]}, "run_times": {"this_property": ["r²SCAN single point with band energies (18 atoms, 144 k-points, bands at 125 k-points, spin-polarised): 88 s on 16 vCPUs (Intel Xeon).", "r²SCAN single point, 5 runs (spin-polarised): from 13 s (18 atoms, 4×4×4 k-mesh) to 33 s (36 atoms, 32 k-points) on 16 vCPUs (Intel Xeon), summing to 1.9 min.", "Together these used 55 vCPU-minutes."]}}